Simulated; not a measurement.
{"formula": "C8H24N7Ta", "space_group": "C2/m", "property": "relaxed structure and formation energy", "method": {"name": "r²SCAN+rVV10", "program": "dft", "known_error": "On molecular and organic crystals with hydrogen in our tests, none with a Hubbard U, it put 14 formation energies 0.1 eV per atom below their measured enthalpies, and made volumes 5% too small, on average. Its competing phases and elements may have used any of our builds. Put on one zero, their energies agreed within 0.13 meV per atom in nine of ten, but about one magnetic run in fifty ended in another state."}, "notes": ["The values with spin–orbit coupling rest on a further run, with no atom moved. All the others leave it out.", "The hull is built from a list of measured and predicted phases of these elements, in the same method. Most of those were relaxed by a learned potential and then loosely by DFT, which in a few left the potential's cell as it was.", "In our tests the cohesive energies of 22 transition metals missed by 0.4 eV per atom on average, and a compound carries its elements' errors in proportion.", "The formation energy leaves out zero-point energy, which matters with so much hydrogen.", "The cohesive energy is relative to free atoms, and not to free molecules.", "An organic compound can lie far above the hull and still keep, since its bonds change only over high barriers.", "The groups are judged by their atoms' distances, and leave out bonds to metals.", "A label such as C1 counts that element's sites, in the structure's order.", "The formation energy is relative to bcc Ta, graphite, N₂ molecules and H₂ molecules.", "Our list of phases has no other structure of this formula, so none was compared.", "r²SCAN makes azides too stable beside N₂. In our tests without dispersion, 11 metal azides all came out below their measured formation enthalpies (Gray and Waddington, 1956, Proc. R. Soc. Lond. A 235, 106), by 0.5 to 1.1 eV for each N₃ group. So an azide can seem stable though the real one would release energy by giving off N₂.", "In a crystal of molecules, the gap in r²SCAN+rVV10 was typically 35 to 45% narrower than by G₀W₀ in our tests."], "values": {"formation_energy_eV_per_atom": -0.147, "energy_above_hull_meV_per_atom": 200, "cohesive_energy_eV_per_atom": 4.14, "band_gap_eV": 2.23, "gap_is_direct": false, "least_direct_gap_eV": 2.24, "density_g_per_cm3": 1.98, "volume_Å3_per_atom": 8.37, "magnetic_order": "none", "formation_energy_with_spin_orbit_eV_per_atom": -0.146, "band_gap_with_spin_orbit_eV": 2.22, "least_direct_gap_with_spin_orbit_eV": 2.24, "covalent_groups_of_non_metals_per_formula_unit": {"C2H6N": 4, "N3": 1}, "dimensions_of_bonding": 0, "is_polar": false, "nearest_neighbours_Å": {"C–H": 1.09, "N–N": 1.17, "C–N": 1.44, "Ta–N": 1.99}, "neighbours": {"Ta": "6 N (4 at 1.99 to 2.04 and 2 at 2.29 Å) [TaN₆ octahedron, uneven bonds, angles 79 to 106°]", "C1, C2, C3, C4 and C5": "3 H at 1.09 to 1.10 Å and 1 N at 1.44 to 1.45 Å", "N1": "2 N at 1.17 Å (177° apart)", "N2, N3 and N5": "2 C at 1.44 to 1.45 Å (111° apart) and 1 Ta at 1.99 to 2.04 Å", "N4": "1 N at 1.17 Å and 1 Ta at 2.29 Å (N–N–Ta 135°)", "H1, H2, H3, H4, H5, H6, H7, H8, H9, H10, H11, H12 and H13": "1 C at 1.09 to 1.10 Å"}, "lowest_mixture_of_other_formulas": [{"formula": "NH3", "space_group": "P2_13", "share_of_atoms": 0.533, "formation_energy_eV_per_atom": -0.365, "structure_is_from": "the Materials Project"}, {"formula": "CH4", "space_group": "I-43m", "share_of_atoms": 0.25, "formation_energy_eV_per_atom": -0.258, "structure_is_from": "the Materials Project"}, {"formula": "C", "share_of_atoms": 0.15}, {"formula": "Ta3N5", "space_group": "Cmcm", "share_of_atoms": 0.067, "formation_energy_eV_per_atom": -1.315, "structure_is_from": "the Materials Project"}], "energy_above_that_mixture_meV_per_atom": 200}, "structure": {"cell": {"a": 10.771, "b": 11.922, "c": 11.049, "beta": 109.25}, "sites": [["Ta", "4i", 0.2453, 0, 0.2115], ["C", "4i", 0.012, 0, 0.327], ["C", "4i", 0.2292, 0, 0.4773], ["C", "8j", 0.0142, 0.3428, 0.7233], ["C", "8j", 0.1891, 0.2746, 0.6561], ["C", "8j", 0.1951, 0.4, 0.0213], ["N", "4g", 0, 0.1197, 0], ["N", "4i", 0.1501, 0, 0.3424], ["N", "4i", 0.3021, 0, 0.0525], ["N", "8j", 0.0837, 0.122, 0.0996], ["N", "8j", 0.1434, 0.3671, 0.7158], ["H", "4i", 0.0471, 0, 0.7743], ["H", "4i", 0.334, 0, 0.4895], ["H", "8j", 0.0166, 0.408, 0.2236], ["H", "8j", 0.0152, 0.0741, 0.6279], ["H", "8j", 0.0125, 0.2621, 0.7708], ["H", "8j", 0.0589, 0.3379, 0.3731], ["H", "8j", 0.1125, 0.4027, 0.0588], ["H", "8j", 0.1144, 0.2512, 0.5647], ["H", "8j", 0.1852, 0.3251, 0.9625], ["H", "8j", 0.2087, 0.1999, 0.7177], ["H", "8j", 0.2084, 0.0741, 0.5268], ["H", "8j", 0.2146, 0.109, 0.8955], ["H", "8j", 0.2204, 0.2032, 0.3617]], "relaxed_in": "r²SCAN+rVV10", "before_relaxation": {"source": "a measured one from the Crystallography Open Database", "space_group": "C2/m", "cell": {"a": 10.95, "b": 12.201, "c": 11.101, "beta": 108.7}, "sites": [["Ta", "4i", 0.2419, 0, 0.2075], ["C", "4i", 0.0137, 0, 0.3249], ["C", "4i", 0.2267, 0, 0.4742], ["C", "8j", 0.0207, 0.3476, 0.7295], ["C", "8j", 0.1916, 0.2794, 0.6591], ["C", "8j", 0.1989, 0.4018, 0.0247], ["N", "4g", 0, 0.1172, 0], ["N", "4i", 0.1502, 0, 0.3392], ["N", "4i", 0.2957, 0, 0.049], ["N", "8j", 0.0805, 0.1195, 0.0994], ["N", "8j", 0.1493, 0.3706, 0.7216], ["H", "4i", 0.037, 0, 0.759], ["H", "4i", 0.318, 0, 0.486], ["H", "8j", 0.0043, 0.4061, 0.2227], ["H", "8j", 0.01, 0.057, 0.635], ["H", "8j", 0.0221, 0.2774, 0.7729], ["H", "8j", 0.0416, 0.3438, 0.3564], ["H", "8j", 0.1211, 0.404, 0.0501], ["H", "8j", 0.1276, 0.2663, 0.5756], ["H", "8j", 0.1969, 0.3365, 0.9727], ["H", "8j", 0.2007, 0.2133, 0.7114], ["H", "8j", 0.208, 0.0647, 0.516], ["H", "8j", 0.2247, 0.1008, 0.8992], ["H", "8j", 0.2252, 0.2026, 0.3514]]}}, "measured": ["Measured at 100 K: a = 10.950 Å, b = 12.201 Å, c = 11.101 Å and β = 108.70° (Huang et al., Dalton transactions, 2014; COD 7029180). The relaxed volume is 4.7% smaller. In the measured cell, the relaxed fractional coordinates put every atom but H within 0.10 Å of its measured place, and every H within 0.25 Å. A measured place of H is often rough, above all where it was found with X-rays, which hardly see H and put it too near the atom that it is bonded to."], "notes_on_the_results": {"notes": ["DFT reaches this structure both by itself and after a learned potential has taken the relaxation's first steps. No distortion of lower symmetry was looked for, except any that an order of spins or orbitals brings, so the crystal may be unstable against one.", "The strongest bonds, judged by their lengths, form separate Ta₂C₁₆N₁₄H₄₈ groups, and the shortest contact between those is H–H at 2.23 Å. Between atoms other than H it is C–C at 3.61 Å.", "No moments survive from a start with parallel spins.", "The band gap is indirect, from Γ to the zone-boundary point k = (1, 0, −0.5). The least direct gap lies at Γ. Here k is in the reciprocal axes of the conventional cell."]}, "run_times": {"relaxation_and_ground_state": ["The learned potential PET-MAD, first guess at the structure, which DFT may not use (80 atoms): 69 s on 4 vCPUs (AMD EPYC).", "r²SCAN+rVV10 single point, 3 runs (80 atoms): from 10 s (16 k-points, spin-polarised) to 16 s (18 k-points, spin-polarised) on 16 vCPUs (AMD EPYC), summing to 36 s.", "r²SCAN+rVV10 relaxation, 4 runs (80 atoms): from 14 s (12 k-points, 6 steps) to 40 s (16 k-points, 11 steps) on 16 vCPUs, summing to 94 s.", "r²SCAN+rVV10 single point with band energies, 2 runs (80 atoms, 18 k-points): 12 s (bands at 21 k-points) and 13 s (bands at 53 k-points) on 16 vCPUs (AMD EPYC).", "r²SCAN+rVV10+SOC single point with band energies (80 atoms, 12 k-points, bands at 12 k-points): 16 s on 16 vCPUs (AMD EPYC).", "Together these used 50 vCPU-minutes."]}}